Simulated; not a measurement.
{"formula": "ZnAl2GeN4", "space_group": "I-42m", "property": "point defect", "of": {"defect": "Ga on Ge's site"}, "method": {"name": "r²SCAN supercell at one k-point, searched from several starting structures in PBEsol, corrected for its size, and set against HSE06's band edges", "program": "VASP 6.6.1, with our DFT code for the band edges and the permittivity, and pydefect 0.10.1 for the correction", "known_error": "Twenty-four acceptors' levels were 0.26 eV from measured ones on average, and mostly too deep, and localised holes were up to 0.8 eV too deep; formation energies were 0.5 eV off for Schottky and Frenkel pairs, nearly all in halides, and a like calculation of neutral oxygen vacancies was 0.8 eV off."}, "notes": ["Charges from +1 to −1 were calculated, in a supercell of 80 atoms whose images lie 9.8 Å apart. There, at one mean-value k-point, away from Γ, VASP relaxed eleven defect structures with PBEsol, and then, with r²SCAN, the best at each charge that the defect held. A relaxation stops, often at its first step in the second functional, once it is predicted to gain under 4 meV more in the first or 8 meV in the second, and that gain is counted. One that runs out of steps may have up to 50 meV left. The size correction (after Kumagai and Oba) uses a static permittivity of 8.8 to 9.0 by axis.", "The remaining notes are on the crystal's structure and ground state.", "The gap in r²SCAN is typically 20 to 30% too narrow, by our tests."], "caution": "Some of these results are doubtful; see the notes after them.", "structure": {"cell": {"a": 4.462, "c": 8.725}, "sites": [["Zn", "2a", 0, 0, 0], ["Al", "4d", 0, 0.5, 0.25], ["Ge", "2b", 0, 0, 0.5], ["N", "8i", 0.2334, 0.2334, 0.3693]], "relaxed_in": "r²SCAN", "starting_structure": "a calculated one from the Alexandria database"}, "values": {"host_band_gap_eV": 4.23, "stable_charges": [0, -1], "further_charges_may_be_stable": true, "transition_levels": [{"charges": "0/-1", "above_valence_band_eV": 0.9, "below_conduction_band_eV": 3.33, "kind": "hole localised at the defect"}], "formation_energy_with_fermi_level_at_valence_band_top_eV": {"+1": 2.55, "0": 2.36, "-1": 3.25}, "formation_energy_with_fermi_level_in_mid_gap_eV": 1.14, "growth_for_these_energies": {"chemical_potentials_from_elements_at_0_K_eV": {"Ga": -0.63, "Ge": 0.0}, "in_equilibrium_with": ["the phases into which the crystal would decompose, in its place", "elemental Ge", "elemental Zn", "solid ZnGeN₂ from the Materials Project", "solid GaN from the Materials Project"]}, "unpaired_electrons": {"0": 1, "-1": 0}}, "ground_state": {"method": "r²SCAN", "program": "our DFT code", "energy_above_hull_meV_per_atom": 9, "magnetic_order": "none"}, "notes_on_the_results": {"notes": ["Aligned by the mean electrostatic potential, HSE06's valence-band top lies 0.66 eV below r²SCAN's, and its conduction-band bottom 0.15 eV above r²SCAN's, whose gap is 3.41 eV with the supercell's settings. Unless it is said below, a deep level stays put while those edges move, so its depth changes by that edge's shift.", "At the level (0/−1) the hole is localised on a pair of N that were 3.06 Å apart. Its energy is taken from the orbital that it empties, in the distorted cell with that orbital filled, since r²SCAN would spread it out, and moves with the valence-band top from r²SCAN to HSE06. In our tests holes that spread this far over their neighbours came out 0.2 to 0.3 eV too deep in a cell of the usual size. It isn't known whether the defect can turn positive, since no starting structure put a second hole into the first one's distortion.", "At a charge of −1, it has 4 N at 1.94 Å, where Ge had 4 N at 1.86 Å. At a charge of 0 the defect has the localised hole. It is shared by two N, which close from 3.06 to 2.94 Å and hold 27% of its orbital each.", "At a charge of +1 it or the atoms near it can rearrange, but the best such structure that was found misses being stable by 0.20 eV where it comes nearest: it has 4 N at 1.84 to 1.94 Å, where Ge had 4 N at 1.86 Å, and lies 0.3 Å off the site, and 2 N atoms have moved 0.7 Å off their sites, and two N have formed a bond of 1.67 Å.", "By these energies the crystal can't form from N₂ at 1000 K and 1 bar (−1.03 eV for N), so, of the growths that its competing phases allow, the one that needs the least of that gas is taken, whether or not it is the best. These energies put the crystal 9 meV per atom above its competing phases of other formulas, which is within the functional's error, so it is taken as level with them, which narrows the chemical potentials' range or fixes them.", "The following capture's numbers are only for information, and aren't settled, since the carrier is loosely trapped, and in GaN such a one's emission came out 0.8 eV too low. At a charge of 0 the defect can capture an electron from the conduction-band bottom, which frees 3.33 eV. The atoms then move, by 1.0 amu^½ Å in mass-weighted distance, and give 0.44 eV to phonons, so the emission peaks at 2.89 eV. Of that relaxation, 0.18 eV is the correction for the cell's size, mostly for the ions' polarisation beyond it. The motion and its forces are only those within the cell. By the forces that set off that motion, the phonons' mean energy is 70 meV, and so the Huang–Rhys factor is 6.4. That makes the band 0.41 eV wide at half its height in the cold, and 0.44 eV at 300 K. The two states' parabolas cross 4.7 eV up, which is the classical barrier to capture without light. Any error in HSE06's gap passes into these energies.", "Whether the perfect crystal traps a hole as deeply isn't known.", "With the Fermi level less than 0.97 eV below the conduction-band bottom its energy is below zero, so it would form until it had pushed the Fermi level back.", "Only the nearest neighbours are listed, so longer bonds may be left out. HSE06 often makes so wide a gap too narrow, by a few tenths of an eV or, in the widest, by over 2 eV, so levels may lie further from one edge or both than is given, and one just inside the true gap may be missed. The edges' error also passes into the formation energies of charged states, and of those with a shallow or localised carrier."]}, "run_times": {"this_property": ["Our DFT code, r²SCAN single point (8 atoms, 5×5×5 k-mesh): 6 s on 4 vCPUs (Intel Xeon Platinum 8259CL).", "Our DFT code, HSE06 single point (8 atoms, 75 k-points): 10 s on 16 vCPUs (AMD EPYC).", "Our DFT code, r²SCAN single point with band energies (8 atoms, 245 k-points, bands at 4 k-points): 5 s on 4 vCPUs (Intel Xeon 6975P-C).", "Our DFT code, r²SCAN DFPT Γ-point phonons, permittivity and Born charges with their ground state (8 atoms, 5×5×5 k-mesh, further k-points of its own for the field's response): 36 s on 4 vCPUs (Intel Xeon Platinum 8375C).", "pydefect, finite-size charge corrections, 14 runs: 1 to 3 s each on 4 vCPUs (AMD EPYC), summing to 32 s.", "Its runs, timed or not, include those on the perfect crystal, and any on an element, but not those behind its hull of competing phases."]}}